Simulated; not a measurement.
{"formula": "MgMn2V4O12", "space_group": "C2", "property": "orbital make-up of the electronic states", "method": {"name": "r²SCAN+U (U = 1.7 eV on Mn and 1 eV on V), with Löwdin's projections of the states", "program": "our DFT code", "known_error": "In our tests on eleven compounds of Cr to Ni, VASP's U, which acts on other orbitals than our DFT code's, gave the d states 1 to 9 points more of the valence edge, in one made the lowest empty state another band's, and moved the d states' centre up by up to 0.4 eV and the anion's p down by up to 0.6 in the five where those were compared, while another choice of orbitals often changes a share by 10 to 60% of itself."}, "notes": ["Our DFT code projects the states on free atoms' orbitals, made orthogonal by Löwdin's method, and our own script averages over energy, so counts and shares are approximate.", "A shell's centre is the mean energy of the middle 80% of its filled states, over all its element's atoms, and its marks are the means around their 10% and 90% points. Its count includes its share of the bonds, so a formally empty shell has one too.", "What a shell has below the lowest energy that is counted, as in the 2s bands of N, O and F, is left out, so its count can be short.", "Energies are from the valence-band top, and states are counted down to −12 eV. A shell may have gaps between its marks, so its centre is a mean and needn't be a level. Weight in a distant band can pull a mark far out, and the centre too.", "The U lowers the filled states of the shell that it acts on and raises the empty ones, so these figures depend on its size.", "The shares of the highest filled and the lowest empty state are means over any states that are degenerate with them. Those within 0.3 eV can differ, since a flatter band nearby can outweigh that state.", "The rest of the states lies in shells that aren't named, such as most elements' outer s, or in no orbital, as between the atoms. Most metals' empty p shells aren't projected on, so their neighbours' counts and shares take in part of that weight.", "The remaining notes are on the crystal's structure and ground state.", "In our tests on oxides, the gap in r²SCAN with a U missed measured ones by 0.5 eV on average, and was about as often too wide as too narrow.", "r²SCAN+U can choose the wrong magnetic order, or give one to a crystal that really has none."], "caution": "The crystal's structure or ground state is in some doubt; see the notes after the results.", "values": {"filled_shells": {"Mn 3d": {"electrons_per_atom": 5.1, "centre_eV": -3.24, "lower_mark_eV": -5.9, "upper_mark_eV": -1.2}, "V 3d": {"electrons_per_atom": 3.0, "centre_eV": -4.87, "lower_mark_eV": -6.4, "upper_mark_eV": -0.8}, "O 2p": {"electrons_per_atom": 4.9, "centre_eV": -4.61, "lower_mark_eV": -6.3, "upper_mark_eV": -2.8}}, "shares_within_0.3_eV_of_the_valence_band_top_percent": {"V 3d": 65, "O 2p": 27, "Mn 3d": 5, "the rest": 4}, "shares_within_0.3_eV_of_the_conduction_band_bottom_percent": {"V 3d": 74, "O 2p": 20, "Mn 3d": 2, "the rest": 4}, "shares_of_the_highest_filled_state_percent": {"V 3d": 59, "O 2p": 30, "Mn 3d": 7, "the rest": 4}, "shares_of_the_lowest_empty_state_percent": {"V 3d": 76, "O 2p": 19, "Mn 3d": 1, "the rest": 4}}, "structure": {"cell": {"a": 10.759, "b": 8.959, "c": 5.654, "beta": 113.76}, "sites": [["Mg", "2a", 0, -0.0051, 0], ["Mn", "2a", 0, 0.3547, 0], ["Mn", "2b", 0, 0.179, 0.5], ["V", "4c", 0.2055, 0.8512, 0.4476], ["V", "4c", 0.21, 0.6588, 0.9543], ["O", "4c", 0.1079, 0.1617, 0.9134], ["O", "4c", 0.1224, 0.3488, 0.4191], ["O", "4c", 0.126, 0.0193, 0.4134], ["O", "4c", 0.1419, 0.4978, 0.9803], ["O", "4c", 0.1425, 0.8057, 0.1144], ["O", "4c", 0.1491, 0.7348, 0.6238]], "relaxed_in": "r²SCAN+U (U = 1.7 eV on Mn and 1 eV on V)", "starting_structure": "a calculated one from the Materials Project"}, "ground_state": {"method": "r²SCAN+U", "program": "our DFT code", "energy_above_hull_meV_per_atom": 87, "magnetic_order": "antiferromagnetic"}, "notes_on_the_results": {"notes": ["The remaining notes are on the crystal's structure and ground state.", "The electrons with a U may settle in several states, and this is the lowest that a search found in this cell."]}, "run_times": {"this_property": ["Our DFT code, r²SCAN+U single point with density of states (38 atoms, 45 k-points, 420-point k-mesh for the density of states, spin-polarised): 7.7 min on 16 vCPUs (AMD EPYC)."]}}